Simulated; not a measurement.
{"formula": "BaFeGa3", "space_group": "Pm-3m", "property": "altermagnetism and spin splitting", "method": {"name": "r²SCAN", "program": "dft", "known_error": "Its classing of a given order agreed with a second analysis for all 137 antiferromagnets in our tests, so it is as sure as the calculated order and structure."}, "notes": ["In the calculated order, spins are opposed in all of the Fe–Fe pairs at 4.74 Å and in none at 6.70 Å. The real crystal's pattern can be another.", "The remaining notes are on the crystal's structure and ground state.", "r²SCAN puts the magnetic metals Cr, Fe and Co too low in energy beside many of their compounds, so one that has been made can seem unstable, most of all where that element is among its competing phases.", "r²SCAN can give a metal moments that are too large, or that the real one lacks, and can choose the wrong order."], "structure": {"cell": {"a": 4.735}, "sites": [["Ba", "1a", 0, 0, 0], ["Fe", "1b", 0.5, 0.5, 0.5], ["Ga", "3c", 0, 0.5, 0.5]], "relaxed_in": "r²SCAN", "starting_structure": "a calculated one from the Alexandria database"}, "values": {"is_altermagnet": false, "largest_spin_moment_within_a_sphere_μB": 1.88}, "ground_state": {"method": "r²SCAN", "program": "dft", "energy_above_hull_meV_per_atom": 126, "magnetic_order": "antiferromagnetic"}, "notes_on_the_results": {"notes": ["It isn't an altermagnet, since a translation takes one spin's atoms to the other's, which makes the two spins' bands the same at every k-point. None of the orders that were searched is one."]}}